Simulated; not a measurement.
{"material": "amorphous Ta₅₁Si₁₉Al₁₅Ti₁₅ oxide", "nominal_atomic_percent": {"Al": 4.72, "O": 68.55, "Si": 5.97, "Ta": 16.04, "Ti": 4.72}, "how_its_cells_were_made": "The learned potential PET-MAD-S 1.6 cooled 6 melts of about 100 atoms (starting temperature 3900 to 4300 K) at 87 to 94 K/ps, with its pressure corrected to DFT's, to 45% of their starting temperature, and then to 300 K in a few ps. VASP, in r²SCAN+rVV10 without spin, then relaxed each glass's atoms and volume at 0 K. Springs kept the hot anions from pairing. So fast a quench leaves more disorder than a real glass has, and the composition may really crystallise or unmix.", "cell": "Number 4 of 6. One cell's values scatter about the glass's.", "atoms_in_the_cell": {"Al": 4, "O": 68, "Si": 6, "Ta": 16, "Ti": 5}, "structure": {"method": "A learned potential's quench, last relaxed in r²SCAN+rVV10 by our DFT code.", "cubic_cell_side_angstrom": 11.091, "positions_angstrom": {"Al": [[3.18, 7.61, 0.07], [7.38, 9.15, 8.3], [2.79, 7.46, 4.19], [1.83, 0.3, 9.76]], "O": [[9.75, 0.0, 9.82], [7.58, 0.94, 8.73], [8.12, 6.49, 4.15], [3.97, 2.15, 8.89], [10.02, 6.44, 8.92], [6.61, 8.6, 2.84], [6.27, 3.65, 8.53], [7.98, 2.27, 1.63], [10.42, 6.85, 0.48], [5.78, 9.74, 8.65], [8.24, 2.83, 4.06], [9.05, 9.39, 4.53], [10.68, 0.13, 2.95], [1.63, 10.19, 8.5], [3.4, 9.49, 6.89], [0.94, 7.72, 7.5], [8.5, 8.8, 9.71], [1.21, 0.26, 0.33], [3.55, 10.94, 9.96], [0.27, 4.47, 10.23], [1.83, 2.71, 6.56], [3.88, 4.05, 6.89], [7.69, 2.95, 6.55], [8.1, 9.93, 6.93], [10.43, 2.49, 1.89], [1.64, 1.59, 2.88], [3.32, 6.21, 5.3], [1.89, 6.37, 0.23], [4.63, 7.11, 0.9], [5.39, 0.96, 2.47], [9.67, 9.44, 0.9], [5.49, 1.74, 6.99], [1.57, 5.03, 7.64], [1.77, 3.96, 1.22], [10.76, 4.99, 2.95], [2.04, 8.76, 0.85], [6.4, 5.32, 2.75], [9.12, 0.79, 5.18], [5.22, 10.36, 4.41], [8.22, 11.06, 2.6], [9.59, 6.98, 6.19], [6.75, 5.35, 6.05], [5.79, 3.55, 4.69], [7.51, 7.16, 0.67], [4.35, 7.95, 3.58], [9.27, 2.59, 9.8], [2.85, 4.38, 9.93], [7.47, 10.66, 0.1], [10.94, 2.46, 4.5], [6.26, 8.19, 5.43], [8.48, 5.17, 10.38], [7.31, 7.42, 7.88], [2.07, 3.8, 4.19], [1.81, 6.74, 2.91], [3.56, 7.99, 9.53], [3.67, 1.43, 4.53], [0.57, 5.74, 5.44], [5.92, 1.78, 10.86], [1.74, 8.52, 5.06], [10.18, 7.57, 2.96], [9.23, 4.59, 5.11], [1.4, 1.92, 9.17], [10.64, 9.94, 6.5], [3.21, 10.64, 2.7], [0.58, 9.24, 2.67], [10.05, 4.21, 7.51], [9.9, 1.52, 7.5], [1.52, 0.07, 5.55]], "Si": [[5.58, 8.83, 4.11], [1.68, 4.81, 10.93], [8.89, 10.03, 10.72], [4.37, 0.34, 3.56], [9.17, 1.24, 8.92], [9.21, 10.35, 5.85]], "Ta": [[0.72, 3.44, 2.68], [5.94, 1.93, 8.9], [1.39, 9.45, 6.66], [9.37, 2.75, 6.04], [1.44, 10.88, 2.06], [1.81, 1.72, 4.94], [9.22, 1.54, 3.09], [11.03, 6.18, 7.38], [3.91, 9.6, 8.69], [2.55, 3.17, 8.47], [0.72, 7.55, 1.65], [6.79, 0.96, 1.2], [7.55, 7.01, 6.1], [2.38, 4.77, 5.84], [6.18, 6.99, 1.89], [10.03, 6.14, 4.3]], "Ti": [[9.68, 9.58, 2.83], [8.97, 6.89, 10.53], [5.73, 3.44, 6.53], [7.24, 4.51, 4.25], [9.74, 4.27, 9.42]]}}, "density": {"method": "The volume that VASP's r²SCAN+rVV10 gave after the learned potential's quench.", "known_error": "It was 4% from the measured density (root mean square) in 45 oxide glasses and dense films.", "g_per_cm3": 5.48}, "thermal_conductivity": {"method": "Calculated by the harmonic theory of Allen and Feldman, in r²SCAN+rVV10 without spin, by our plane-wave PAW DFT code. That relaxed the cell's atoms again at its volume, to 0.003 eV/Å, and found its force constants by perturbation theory, at 500 eV and Γ. They were interpolated to 4×4×4 wavevectors, with the long-ranged forces of the Born charges. A mode's diffusivity sums its couplings to the others by the heat flux, and we gave that sum's delta function a Gaussian's standard deviation of 1.2 meV, which is four spacings of the lower half of the modes. The modes have Bose–Einstein statistics, and the structure is frozen at every temperature. Anharmonicity, the long free paths of sound waves, any electrons' heat and a film's interfaces are left out.", "known_error": "It usually reads low, and it failed its check on films. For about 55 bulk oxide glasses at room temperature, it gave a median 0.8 of the measured value, and 0.65 to 1.1 for eight in ten. About a quarter of those were measured as diffusivities, which we multiplied by our own heat capacities. For 19 oxide and nitride films the median was 0.8 too, but that range was 0.5 to 1.6, and it predicted the changes between one laboratory's films no better than assuming none. In–Zn and In–Ga–Zn oxides read 0.45 to 0.75, and no oxide of Hf or Zr could be checked. Other temperatures are nearly unchecked, and the cold values can be much lower still, as Si₃N₄'s was at 100 K.", "at_300_k_w_per_m_k": 0.686, "along_x_y_and_z_at_300_k_w_per_m_k": [0.654, 0.692, 0.712], "by_temperature_w_per_m_k": {"100 K": 0.349, "150 K": 0.475, "200 K": 0.566, "250 K": 0.634, "300 K": 0.686, "400 K": 0.756, "500 K": 0.799, "600 K": 0.827}}, "dielectric_response": {"method": "Perturbation theory in r²SCAN+rVV10 by our DFT code, on a shifted 2×2×2 mesh, with the ions' part from the harmonic modes at Γ. One soft mode can dominate that part in a cell.", "known_error": "These weren't themselves checked against measurements. In 356 oxide cells both constants were a median 2% above those of a method in VASP, whose static constant erred by about 25% against measured oxides. That one was 1.6 to 1.8 times too high for five of nine films with much La or Zr, and only 0.4 to 0.6 of the four highest measured constants, those of Nb₂O₅, SrTa₂O₆, LaLuO₃ and a bismuth borate.", "electronic_dielectric_constant": 3.6, "static_dielectric_constant": 12.4, "mean_born_charges_e": {"Al": 3.33, "O": -2.16, "Si": 3.88, "Ta": 5.44, "Ti": 4.6}}, "run_times": ["r²SCAN+rVV10 relaxation, perturbation theory with a field and Allen–Feldman sums in our DFT code (99 atoms): 499 s on 16 vCPUs (AMD EPYC)."]}